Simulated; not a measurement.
{"formula": "Ti5TaO12", "space_group": "C2/m", "property": "band gap", "method": {"name": "HSE06, without phonons or spin–orbit coupling", "program": "dft", "known_error": "In our tests on seven magnetic oxides of Ti or V, HSE06's gap was 0.9 to 2.2 eV wider than the measured one."}, "notes": ["Whether the gap is direct is left open, since the calculated cell is nearly 3 copies of a smaller one, whose bands it folds together.", "HSE06 can hold up moments and open a false gap in a compound that is really a metal, as many with one d electron or a mixed valence are.", "HSE06 with spin–orbit coupling isn't set up here for magnets.", "Spin–orbit coupling, which is left out, may change this gap.", "The remaining notes are on the crystal's structure and ground state.", "The ground state's two gaps alone don't show whether spin–orbit coupling has inverted the bands.", "r²SCAN+U can choose the wrong magnetic order, or give one to a crystal that really has none.", "A U can give moments to a compound with one d electron that really has none, as it does the metal SrVO₃, and VO₂, whose ions really pair."], "caution": "The crystal's structure or ground state is in some doubt; see the notes after the results.", "values": {"band_gap_eV": 0.7, "gap_type": null, "least_direct_gap_eV": null, "band_gap_with_spin_orbit_eV": null, "sizes_of_the_largest_moments_within_atomic_spheres_μB": {"Ti": 0.33}}, "structure": {"cell": {"a": 8.862, "b": 6.589, "c": 7.2, "beta": 113.13}, "sites": [["Ti", "2a", 0, 0, 0], ["Ti", "4i", 0.3377, 0, 0.328], ["Ti", "4i", 0.3433, 0, 0.8424], ["Ta", "2c", 0, 0, 0.5], ["O", "4g", 0, 0.2956, 0], ["O", "4i", 0.1024, 0, 0.2969], ["O", "4i", 0.2327, 0, 0.0382], ["O", "4i", 0.4357, 0, 0.6301], ["O", "8j", 0.1645, 0.1989, 0.6646]], "relaxed_in": "r²SCAN+U (U = 1.4 eV on Ti)", "starting_structure": "a guess, made by putting other elements into another crystal's structure, and relaxing or resizing it with learned potentials"}, "ground_state": {"method": "r²SCAN+U", "program": "dft", "energy_above_hull_meV_per_atom": 10, "band_gap_eV": 0.09, "band_gap_with_spin_orbit_eV": 0.09, "magnetic_order": "ferromagnetic", "kind_of_order_is_decided_in_this_method": false}, "notes_on_the_results": {"notes": ["The remaining notes are on the crystal's structure and ground state.", "The magnetic order is undecided, since the lowest states are too close to rank with confidence.", "The gap depends on the order: in r²SCAN+U and on the same k-points, another state, with opposed spins and no net moment, has a gap that is 0.12 eV wider."]}, "run_times": {"this_property": ["HSE06 single point with band energies, 2 runs (18 atoms, 45 k-points, spin-polarised): 2.1 min (bands at 5 k-points) and 4.2 min (bands at 7 k-points) on 16 vCPUs.", "PBEsol+U single point (18 atoms, 16 k-points, spin-polarised): 6 s on 4 vCPUs (AMD EPYC).", "HSE06 single point (18 atoms, 45 k-points, spin-polarised): 3.1 min on 16 vCPUs (Intel Xeon).", "Together these used 2.5 vCPU-hours."]}}